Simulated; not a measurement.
{"formula": "MgAu4Bi5", "space_group": "C2/m", "property": "optical response and colour of a metal", "method": {"name": "r²SCAN+rVV10", "program": "dft", "known_error": "In our tests on 21 metals, its reflectance near 633 nm missed the measured one by 4 percentage points in the median, but by 19 to 28 in copper, TiN and AuAl₂, and in an earlier test by 38 in VN."}, "notes": ["The spectrum is that of independent particles, without local fields or spin–orbit coupling. The free electrons' damping isn't calculated, but taken as 0.1 eV. The transitions between bands are smeared by 0.1 eV, and their lifetimes, which would smooth peaks and dips, are left out.", "A reflectance is a flat surface's at normal incidence, and the colour is that of its mirror reflection in daylight. They and ε are means over polarisations. The film is free-standing and has that mean ε, and the sunlight is AM1.5G. The sphere is far smaller than the wavelength, and a value for a range is a mean over photon energy.", "r²SCAN+rVV10 puts the filled d bands of Au too high, so any transitions from them begin too low, in a true metal by some tenths of an eV.", "The lowest plasmon is taken as the first energy at which ε₁ rises through zero with an ε₂ under 2, or under 5 if that zero is sharp. The strongest peak of energy loss can lie far higher. Over 8 eV ε₁ often grazes zero, so the plasmon can be many eV wide, and another zero could have counted. Its energy hasn't been tested against measurement."], "caution": "The crystal's structure or ground state is in some doubt; see the notes after the results.", "structure": {"cell": {"a": 17.111, "b": 4.442, "c": 7.345, "beta": 108.74}, "sites": [["Mg", "2a", 0, 0, 0], ["Au", "4i", 0.1567, 0, 0.2659], ["Au", "4i", 0.5101, 0, 0.7838], ["Bi", "2c", 0, 0, 0.5], ["Bi", "4i", 0.3304, 0, -0.0399], ["Bi", "4i", 0.3463, 0, 0.488]], "relaxed_in": "r²SCAN+rVV10", "starting_structure": "a calculated one from the Alexandria database"}, "values": {"unscreened_plasma_energy_of_free_electrons_eV": 3.75, "least_unscreened_plasma_energy_over_polarisations_eV": 3.0, "polarisation_of_plasmon_and_onset": "in the direction in which the crystal conducts best", "lowest_plasmon_eV": 11.27, "interband_onset_eV": null, "reflectance_percent": {"450 nm": 63, "550 nm": 64, "633 nm": 65, "650 nm": 66}, "permittivity_at_633_nm": {"ε1": -8.8, "ε2": 27}, "interband_ε2": {"0.5 eV": 66, "0.75 eV": 61, "1 eV": 51, "1.25 eV": 43, "1.5 eV": 39, "2 eV": 26, "3 eV": 15, "5 eV": 5.6}, "plasmonic_quality_−ε1/ε2_at_633_nm": 0.33, "colour_CIELAB": {"L*": 84, "a*": 1, "b*": 1, "C*": 1}, "sunlight_absorbed_by_an_opaque_piece_percent": 35, "daylight_through_a_10_nm_film_percent": 18, "width_of_hyperbolic_range_eV": 0.0, "absorption_of_a_small_sphere_in_water_um2_per_um3": {"400 to 700 nm": 12, "700 to 1350 nm": 3.4}, "mean_interband_ε2_from_800_to_2500_nm": 52}, "ground_state": {"method": "r²SCAN+rVV10", "program": "dft", "energy_above_hull_meV_per_atom": 125, "magnetic_order": "none"}, "notes_on_the_results": {"notes": ["The free electrons' plasma energy is 3.75 eV (4.4 along b, 3.7 at 13° from c and 3.0 at 32° from a). The plasmon is given for light polarised in the direction in which the crystal conducts best. With the transitions between bands, the lowest plasmon lies at 11.27 eV, where that polarisation's ε₁ rises through zero and ε₂, with the free electrons' part, is 1.1.", "For light polarised in the direction in which the crystal conducts best, the ε₂ of the transitions between bands is already over 1 at 0.3 eV, the lowest energy that is looked at, so no onset is given. A clear window, in which it stays under 1 just above the plasmon, is looked for only where the plasmon lies under 5 eV.", "At 633 nm, by axis, ε is −19 + 31i at 15° from a, −11 + 22i along b and 3.5 + 29i at 33° from c. Depending on the polarisation, the reflectance runs from 58 to 72%, a contrast of 15 points by the unrounded values.", "The absorption of a small sphere of it in water has no strong, clear peak between 0.5 and 5 eV, but rises to 96 μm² per μm³ by 5 eV. The sphere's plasmon needs ε₁ near −3.5 and a small ε₂.", "From 0.33 eV to 2.43 eV, ε₁ is negative for one polarisation and positive for another. But to count as hyperbolic it has to be larger in size than ε₂ in both, and no such range is 0.05 eV wide. Within that stretch it comes nearest at 1.40 eV, where ε is −14 + 37i along b and 12 + 32i nearly perpendicular to the ab plane.", "The remaining notes are on the crystal's structure and ground state.", "The crystal's relaxation moved far from the starting structure."]}, "run_times": {"this_property": ["r²SCAN+rVV10 single point with independent-particle optics (10 atoms, 240 k-points, 120-point k-mesh for the optics, 155 bands, k·p interpolation between the k-points): 43 s on 16 vCPUs (Intel Xeon)."]}}